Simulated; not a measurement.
{"formula": "MgF2", "space_group": "Pbcn", "property": "point defect", "of": {"defect": "F vacancy"}, "method": {"name": "DD-RSH-CAM supercell at one k-point, with the atoms held where r²SCAN left them after a search in PBEsol, and corrected for its size", "program": "VASP 6.6.1, with our DFT code for the band gap and the permittivities, and pydefect 0.10.1 for the correction", "known_error": "Seven anion vacancies' levels were 0.2 eV from measured ones on average."}, "notes": ["Charges from +1 to −1 were calculated, in a supercell of 96 atoms whose images lie 10.7 Å apart. There, at one mean-value k-point, away from Γ, VASP relaxed six defect structures with PBEsol, and then, with r²SCAN, the best at each charge that the defect held. A relaxation stops, often at its first step in the second functional, once it is predicted to gain under 4 meV more in the first or 8 meV in the second, and that gain is counted. One that runs out of steps may have up to 50 meV left. The size correction (after Kumagai and Oba) uses a static permittivity of 5.3 to 5.5 by axis.", "In our tests on seven alkali halides, DD-RSH-CAM's gap was within 0.45 eV of the measured one in five, and 0.8 and 1.3 eV too wide in the two fluorides. So this gap may be too wide, and levels may lie nearer one edge or both than is given.", "The remaining notes are on the crystal's structure and ground state.", "The gap of a halide in r²SCAN is typically 25 to 35% too narrow, by our tests."], "structure": {"cell": {"a": 4.582, "b": 5.554, "c": 5.045}, "sites": [["Mg", "4c", 0, 0.1565, 0.25], ["F", "8d", 0.2297, 0.1151, 0.5822]], "relaxed_in": "r²SCAN", "starting_structure": "a calculated one from the Materials Cloud three-dimensional crystals database, as copied in the data set Massive Atomic Diversity"}, "values": {"host_band_gap_eV": 14.35, "stable_charges": [1, 0, -1], "transition_levels": [{"charges": "+1/0", "above_valence_band_eV": 10.6, "below_conduction_band_eV": 3.75}, {"charges": "0/-1", "above_valence_band_eV": 11.82, "below_conduction_band_eV": 2.53}]}, "ground_state": {"method": "r²SCAN", "program": "our DFT code", "energy_above_hull_meV_per_atom": 7, "magnetic_order": "none"}, "notes_on_the_results": {"notes": ["VASP then ran DD-RSH-CAM on three of the defect's structures and on the perfect cell, with the atoms held. Those are the states that were stable in r²SCAN or might become so, and the hybrid hasn't tested any other charge. The valence-band top is the perfect cell's highest level, moved by r²SCAN's step from its k-point to the true top, and the gap of 14.4 eV is DD-RSH-CAM's by our DFT code. DD-RSH-CAM's share of exact exchange falls from 100% at short range to 51% at long range, which is the inverse of the crystal's electronic permittivity, and is half way between at 0.3 Å.", "As the Fermi level rises through the gap, the defect's charge goes from +1 to 0, then −1. (+1/0) lies 10.60 eV above the valence-band top and 3.75 eV below the conduction-band bottom. (0/−1) lies 11.82 eV above the valence-band top and 2.53 eV below the conduction-band bottom.", "Counting from the valence-band top, the study from r²SCAN's energies, in HSE06's gap of 9.7 eV, has (+1/0) at 7.17 eV; (0/−1) at 8.47 eV. That puts (+1/0) 2.49 eV and (0/−1) 1.20 eV below HSE06's conduction-band bottom.", "At a charge of +1, its 3 nearest Mg (at first 1.96 to 2.02 Å away) move about 0.25 Å outwards. At a charge of 0, with one unpaired electron and 53% of the atoms' spin on three Mg, its 3 nearest Mg (at first 1.96 to 2.02 Å away) move by under 0.05 Å on average. At a charge of −1, its 3 nearest Mg (at first 1.96 to 2.02 Å away) move about 0.2 Å inwards.", "The remaining notes are on the crystal's structure and ground state.", "The crystal lies 7 meV per atom above another structure of this formula, one from the Materials Project in space group P4_2/mnm."]}, "run_times": {"this_property": ["Our DFT code, r²SCAN DFPT permittivity and Born charges with their ground state (12 atoms, 72 k-points, further k-points of its own for the field's response): 6 s on 16 vCPUs (AMD EPYC).", "Our DFT code, RPA@r²SCAN dielectric matrix at one q-point with its ground state (12 atoms, 4 k-points, 1,152 empty bands, 150 eV screening cutoff): 15 s on 16 vCPUs (AMD EPYC).", "Our DFT code, DD-RSH-CAM single point (12 atoms, 54 k-points): 18 s on 16 vCPUs (AMD EPYC).", "Our DFT code, DD-RSH-CAM's screened stand-in single point with band energies (12 atoms, 54 k-points, bands at 1 k-point): 25 s on 16 vCPUs (AMD EPYC).", "Our DFT code, r²SCAN single point (12 atoms, 72 k-points): 3 s on 4 vCPUs (AMD EPYC 9R05).", "Our DFT code, HSE06 single point with band energies (12 atoms, 54 k-points, bands at 1 k-point): 17 s on 16 vCPUs (AMD EPYC).", "Our DFT code, r²SCAN single point with band energies (12 atoms, 192 k-points, bands at 4 k-points): 9 s on 4 vCPUs (AMD EPYC).", "Our DFT code, r²SCAN DFPT Γ-point phonons, permittivity and Born charges with their ground state (12 atoms, 72 k-points, further k-points of its own for the field's response): 13 s on 16 vCPUs (AMD EPYC).", "pydefect, finite-size charge corrections, 7 runs: 2 to 3 s each on 4 vCPUs (AMD EPYC), summing to 20 s.", "Its runs, timed or not, include those on the perfect crystal, and the semilocal search for the defect's structures."]}}